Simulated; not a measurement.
{"material": "amorphous SiO₂/largely crystalline HfO₂ with an oxide layer of 75% La and 25% Ac", "family": "dipole layers between amorphous silica and largely crystalline hafnia", "design": {"dopant": "Ac", "codopant": "La", "share": 75}, "added_cations_1e14_per_cm2": {"Ac": 1.81, "La": 5.44}, "method": "Learned potentials made this structure. NEP89 quenched the two films, and PET-MAD relaxed them, and then, with every mass set to 25 u, melted the middle of the stack at 5000 K, held it at 3200 K for 4.5 ps, cooled it to 1400 K in 9 ps and then to 100 K, and relaxed it. r²SCAN at 500 eV (PAW, Γ point, dipole correction) then relaxed it for up to 12 steps, towards 0.12 eV/Å. Atoms tagged 0 stayed where the potentials put them, and those tagged 2 moved as one body. The undoped stacks' and crystalline oxides' values were calculated beforehand in the DFT code, with the same PAW files. A threshold shift is the vacuum step of a blank, which is the same stack with a layer of HfO₂, less this stack's.", "check_against_measurements": "This method missed its check: for six elements, differences between mean shifts were 0.32 V off, where 0.25 was allowed and predicting no change gives 0.44. That supports a large change's direction, and not its size. The other quantities are unchecked. No measured shift was compared for Ac.", "limits": "There is no silicon channel, gate metal or fixed charge, and the layer was put at the interface by hand. The potentials have no explicit long-range electrostatics. PET-MAD's energies favour large dipoles more than r²SCAN's do, so it probably exaggerates differences between layers. The slab's free faces can set its gap. The melt's height is fixed by an assumed volume for each oxide, which the added thickness mostly repeats.", "note": "This is one small glass. Its step scatters from glass to glass by 0.6 to 1.2 V, depending on the layer, so only the mean of many is a prediction. A state's shares are as the DFT code divides it among the atoms, and another division would give other shares.", "zero_of_the_shifts": "The blank only adds HfO₂ to HfO₂, which should shift nothing, yet its vacuum step lies 0.26 ± 0.05 V from that of the stack with no layer, for an unknown cause. So the zero of these shifts is unsure by about that much, and those from the blank were mostly more negative than the measured ones.", "threshold_shift_of_all_cells_V": {"mean": -0.598, "standard_error": 0.068, "cells": 128, "mean_from_the_stack_with_no_layer": -0.333}, "r2SCAN": {"vacuum_step_hafnia_less_silica_eV": -0.457, "slab_gap_eV": 4.065, "highest_filled_state_shares": {"O": 0.96, "Si": 0.0, "Hf": 0.03, "Ac": 0.0, "La": 0.0}, "lowest_empty_state_shares": {"O": 0.42, "Si": 0.0, "Hf": 0.58, "Ac": 0.0, "La": 0.01}, "threshold_shift_V": -1.439, "largest_force_left_eV_per_angstrom": 0.104, "dopants": {"Ac": {"effective_coordination_number": 5.87, "oxygen_bond_angstrom": 2.54, "share_of_its_oxygens_on_Si": 0.42, "share_of_its_oxygens_on_Hf": 0.5}, "La": {"effective_coordination_number": 5.24, "oxygen_bond_angstrom": 2.421, "share_of_its_oxygens_on_Si": 0.54, "share_of_its_oxygens_on_Hf": 0.46}}, "Si_O_Si_bridges": 41, "oxygens_on_one_Si": 14, "O_O_bonds": 0}, "structure_from_the_learned_potentials": {"cell_angstrom": [10.5, 10.5, 30.0], "elements": "O O O O Si Si O Si Si Si Si O O Si O O O O Si O O O Si O O O Si Si O Si Si Si Si O O O O Si O O O Si O Si O O O O Si O O O O O O Si Si O Si O O O O O Si O O O O Si O O Hf O O O O O O O O O O O O O O Hf O Hf O Hf O O Hf O O O O O Hf Hf O Hf O O O O O Hf O Hf Hf Hf O Hf O Hf O Hf O O O O O O Hf Hf Hf O Hf O O O Hf Hf Hf O O O O Hf Hf O O O Ac La O La Ac O La O La O O O La O O La O O", "tags": "11100110101111110100100100100100010101110111101110000011010011101010010111211112112221122211221212112121222222211222121212121112221211212112111211111111111111111111", "positions_angstrom": [[1.742, 3.023, 10.673], [2.961, 7.152, 16.033], [7.165, 4.218, 19.497], [1.158, 9.436, 7.474], [10.282, 9.322, 8.28], [7.576, 4.662, 17.976], [6.064, 3.798, 12.421], [3.871, 9.848, 6.788], [9.619, 5.504, 13.736], [7.702, 5.45, 6.739], [3.953, 0.172, 9.688], [3.892, 6.959, 10.93], [1.606, 5.56, 11.282], [0.4, 8.408, 13.091], [4.266, 8.358, 14.006], [8.163, 5.392, 12.894], [6.388, 6.367, 6.54], [10.441, 1.088, 10.921], [8.786, 3.986, 9.132], [4.925, 8.612, 6.618], [10.291, 4.433, 9.547], [4.45, 1.598, 9.109], [5.206, 7.167, 7.301], [6.957, 6.052, 17.457], [5.641, 7.363, 8.866], [8.546, 9.056, 5.7], [3.746, 6.952, 14.613], [4.771, 2.083, 7.596], [7.656, 3.997, 6.005], [1.303, 4.48, 10.078], [1.164, 9.407, 5.862], [3.706, 4.853, 8.196], [9.131, 0.048, 6.103], [4.777, 4.953, 9.422], [3.899, 6.18, 7.26], [7.993, 3.889, 10.569], [9.299, 10.493, 7.732], [7.193, 4.727, 11.732], [6.627, 9.124, 12.604], [9.341, 5.57, 15.329], [9.624, 7.906, 7.819], [9.575, 10.195, 10.99], [1.716, 8.177, 12.051], [5.906, 2.363, 13.239], [5.193, 10.005, 10.512], [0.422, 7.996, 5.454], [2.653, 0.477, 10.666], [2.868, 6.264, 13.35], [5.204, 6.377, 10.104], [3.931, 3.467, 7.364], [6.352, 2.299, 7.464], [4.395, 0.877, 6.553], [0.125, 0.099, 5.396], [2.744, 9.601, 5.603], [6.936, 2.325, 14.458], [1.48, 1.502, 11.248], [9.46, 7.758, 6.184], [9.829, 9.401, 12.375], [7.792, 2.586, 6.81], [8.871, 6.288, 5.964], [4.365, 2.1, 13.737], [6.232, 1.232, 12.115], [7.99, 10.397, 10.727], [8.246, 1.367, 5.821], [6.524, 10.271, 11.504], [8.867, 2.793, 8.022], [1.678, 1.517, 12.842], [2.251, 5.004, 8.895], [7.91, 5.144, 8.345], [2.546, 6.79, 11.827], [3.472, 9.816, 8.376], [10.327, 9.297, 9.868], [2.601, 1.3, 17.412], [7.154, 7.769, 19.678], [1.569, 9.489, 24.601], [4.169, 4.321, 19.282], [3.107, 9.427, 20.988], [9.238, 4.617, 18.235], [2.718, 6.051, 20.964], [6.812, 5.991, 24.604], [0.446, 9.236, 20.468], [7.119, 10.213, 18.208], [1.884, 7.739, 22.784], [9.627, 9.494, 24.551], [9.623, 5.998, 24.558], [9.409, 0.774, 19.09], [3.291, 2.592, 20.975], [5.664, 0.741, 24.172], [4.414, 4.248, 22.591], [8.256, 5.994, 23.082], [5.728, 9.873, 20.629], [5.398, 7.784, 20.648], [4.414, 0.741, 22.586], [7.14, 4.243, 22.788], [7.233, 8.131, 17.659], [7.139, 0.742, 22.788], [4.072, 7.688, 19.13], [4.37, 6.001, 24.549], [8.62, 5.952, 21.01], [9.285, 8.008, 18.246], [5.668, 4.243, 24.176], [4.099, 0.656, 20.353], [7.138, 7.743, 22.79], [2.24, 4.268, 20.137], [1.887, 0.741, 22.784], [9.666, 0.743, 22.598], [9.626, 2.492, 24.553], [6.813, 9.493, 24.604], [1.884, 4.245, 22.778], [3.002, 9.49, 23.068], [4.371, 9.494, 24.541], [0.218, 0.793, 20.464], [3.669, 8.722, 17.364], [0.421, 0.741, 24.179], [9.665, 4.245, 22.599], [5.664, 7.742, 24.176], [2.207, 4.415, 15.574], [0.422, 4.242, 24.179], [8.416, 9.604, 21.022], [0.419, 7.74, 24.182], [0.483, 3.162, 20.37], [1.568, 5.988, 24.602], [5.5, 8.436, 16.604], [1.569, 2.495, 24.595], [0.401, 6.601, 19.83], [5.71, 5.9, 21.043], [5.461, 3.998, 20.666], [3.004, 5.993, 23.07], [8.254, 9.493, 23.08], [4.371, 2.494, 24.54], [9.193, 4.122, 20.374], [6.813, 2.492, 24.6], [8.54, 0.971, 16.076], [4.077, 0.022, 18.388], [8.256, 2.492, 23.078], [9.229, 7.797, 20.308], [3.003, 2.494, 23.066], [5.775, 1.895, 20.095], [8.359, 2.382, 20.972], [9.666, 7.74, 22.598], [1.85, 4.736, 18.269], [1.985, 7.883, 20.089], [7.371, 0.53, 20.027], [4.413, 7.741, 22.588], [10.482, 4.164, 13.484], [7.239, 3.436, 16.981], [10.049, 9.941, 16.777], [6.744, 7.657, 14.296], [0.853, 1.602, 16.499], [0.44, 6.264, 17.346], [9.472, 3.002, 15.697], [1.746, 8.302, 18.113], [3.062, 10.349, 13.819], [2.959, 10.264, 16.122], [2.41, 3.771, 13.592], [0.949, 9.13, 14.406], [10.233, 6.944, 13.266], [4.081, 2.479, 16.947], [6.302, 1.298, 16.523], [6.411, 6.05, 11.131], [8.161, 8.494, 15.871], [4.003, 4.797, 16.959], [4.986, 5.953, 14.86], [1.903, 1.017, 19.338]]}, "structure_after_r2SCAN": {"cell_angstrom": [10.5, 10.5, 30.0], "elements": "O O O O Si Si O Si Si Si Si O O Si O O O O Si O O O Si O O O Si Si O Si Si Si Si O O O O Si O O O Si O Si O O O O Si O O O O O O Si Si O Si O O O O O Si O O O O Si O O Hf O O O O O O O O O O O O O O Hf O Hf O Hf O O Hf O O O O O Hf Hf O Hf O O O O O Hf O Hf Hf Hf O Hf O Hf O Hf O O O O O O Hf Hf Hf O Hf O O O Hf Hf Hf O O O O Hf Hf O O O Ac La O La Ac O La O La O O O La O O La O O", "tags": "11100110101111110100100100100100010101110111101110000011010011101010010111211112112221122211221212112121222222211222121212121112221211212112111211111111111111111111", "positions_angstrom": [[1.72, 2.984, 10.618], [3.321, 6.951, 15.862], [7.795, 4.027, 19.221], [1.158, 9.436, 7.474], [10.282, 9.322, 8.28], [8.156, 4.496, 17.692], [6.043, 3.842, 12.354], [3.871, 9.848, 6.788], [9.768, 5.44, 13.583], [7.702, 5.45, 6.739], [3.934, 0.178, 9.683], [3.925, 6.935, 10.864], [1.644, 5.521, 11.236], [0.466, 8.351, 12.956], [4.439, 8.238, 13.781], [8.228, 5.351, 12.868], [6.388, 6.367, 6.54], [10.395, 1.075, 10.836], [8.786, 3.986, 9.132], [4.925, 8.612, 6.618], [10.292, 4.446, 9.508], [4.45, 1.598, 9.109], [5.206, 7.167, 7.301], [7.427, 5.85, 17.224], [5.641, 7.363, 8.866], [8.546, 9.056, 5.7], [3.979, 6.825, 14.377], [4.771, 2.083, 7.596], [7.656, 3.997, 6.005], [1.293, 4.453, 10.054], [1.164, 9.407, 5.862], [3.706, 4.853, 8.196], [9.131, 0.048, 6.103], [4.814, 4.936, 9.393], [3.899, 6.18, 7.26], [8.008, 3.882, 10.558], [9.299, 10.493, 7.732], [7.225, 4.729, 11.721], [6.622, 9.394, 12.636], [9.735, 5.509, 15.184], [9.624, 7.906, 7.819], [9.587, 10.153, 10.94], [1.756, 8.156, 11.882], [5.87, 2.292, 12.924], [5.16, 9.982, 10.498], [0.422, 7.996, 5.454], [2.614, 0.46, 10.628], [2.91, 6.23, 13.242], [5.246, 6.354, 10.087], [3.931, 3.467, 7.364], [6.352, 2.299, 7.464], [4.395, 0.877, 6.553], [0.125, 0.099, 5.396], [2.744, 9.601, 5.603], [6.715, 2.05, 14.232], [1.426, 1.472, 11.218], [9.46, 7.758, 6.184], [9.88, 9.398, 12.339], [7.792, 2.586, 6.81], [8.871, 6.288, 5.964], [4.29, 1.97, 13.17], [6.404, 1.413, 11.661], [8.017, 10.233, 10.572], [8.246, 1.367, 5.821], [6.562, 10.339, 11.366], [8.867, 2.793, 8.022], [1.612, 1.463, 12.804], [2.251, 5.004, 8.895], [7.91, 5.144, 8.345], [2.576, 6.766, 11.736], [3.472, 9.816, 8.376], [10.395, 9.26, 9.854], [3.153, 1.089, 17.16], [7.734, 7.607, 19.391], [2.222, 9.326, 24.3], [4.807, 4.17, 18.954], [3.762, 9.249, 20.692], [9.824, 4.495, 17.939], [3.338, 5.894, 20.672], [7.465, 5.827, 24.302], [1.053, 9.089, 20.216], [7.79, 9.993, 17.88], [2.537, 7.575, 22.483], [10.28, 9.33, 24.25], [10.276, 5.835, 24.257], [10.032, 0.626, 18.799], [3.977, 2.45, 20.674], [6.317, 0.578, 23.871], [5.067, 4.085, 22.29], [8.909, 5.831, 22.78], [6.355, 9.704, 20.317], [5.975, 7.61, 20.338], [5.067, 0.578, 22.285], [7.793, 4.08, 22.487], [7.75, 7.904, 17.355], [7.792, 0.579, 22.486], [4.648, 7.524, 18.827], [5.023, 5.838, 24.248], [9.236, 5.79, 20.712], [9.814, 7.771, 17.91], [6.321, 4.079, 23.874], [4.729, 0.491, 20.045], [7.791, 7.579, 22.489], [2.885, 4.123, 19.835], [2.54, 0.578, 22.482], [10.319, 0.579, 22.296], [10.279, 2.329, 24.251], [7.466, 9.329, 24.302], [2.538, 4.082, 22.477], [3.655, 9.327, 22.766], [5.024, 9.33, 24.24], [0.822, 0.63, 20.192], [4.191, 8.561, 17.09], [1.074, 0.577, 23.877], [10.318, 4.082, 22.297], [6.317, 7.578, 23.875], [2.297, 4.257, 15.337], [1.075, 4.078, 23.878], [9.042, 9.44, 20.72], [1.072, 7.576, 23.881], [1.122, 3.037, 20.043], [2.221, 5.824, 24.301], [5.982, 8.145, 16.294], [2.222, 2.331, 24.294], [0.996, 6.462, 19.537], [6.31, 5.726, 20.727], [6.078, 3.823, 20.35], [3.658, 5.829, 22.769], [8.907, 9.329, 22.779], [5.024, 2.33, 24.239], [9.82, 3.967, 20.074], [7.466, 2.329, 24.298], [9.033, 0.966, 15.641], [4.691, -0.149, 18.068], [8.909, 2.329, 22.777], [9.817, 7.626, 19.979], [3.656, 2.33, 22.764], [6.412, 1.706, 19.703], [9.016, 2.209, 20.678], [10.32, 7.576, 22.296], [2.486, 4.671, 18.004], [2.562, 7.739, 19.81], [7.996, 0.34, 19.705], [5.066, 7.578, 22.287], [10.615, 4.131, 13.19], [7.836, 3.294, 16.68], [10.406, 9.826, 16.481], [6.97, 7.646, 14.05], [1.419, 1.352, 16.286], [1.029, 6.176, 16.998], [10.211, 2.959, 15.579], [2.299, 8.228, 17.872], [3.223, 10.248, 13.568], [3.507, 10.083, 15.83], [2.566, 3.724, 13.314], [1.132, 8.972, 14.267], [10.258, 6.905, 13.025], [4.513, 2.359, 16.611], [6.852, 1.193, 16.302], [6.474, 6.076, 11.106], [8.535, 8.335, 15.538], [4.486, 4.639, 16.652], [5.205, 5.795, 14.498], [2.55, 0.853, 19.129]]}, "run_times": ["melt and quench of 2 cells with the learned potential PET-MAD, 64 runs (164 atoms): 1,995 to 6,386 s each on 4 vCPUs (AMD EPYC, Intel Xeon).", "r²SCAN relaxation, 128 runs (164 atoms): 280 to 3,078 s each on 16 vCPUs (AMD EPYC, Intel Xeon).", "HSE06 single point, 4 runs (164 atoms): 790 to 1,304 s each on 16 vCPUs (AMD EPYC, Intel Xeon)."]}